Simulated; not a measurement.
{"formula": "SiS2", "space_group": "I-42d", "property": "lattice thermal conductivity", "of": {"temperature_K": 300}, "method": {"name": "the phonons' Boltzmann equation with three-phonon, four-phonon and isotope scattering, and wave-like tunnelling between branches, on forces from r²SCAN", "program": "The DFT code, phono3py 4.13 and FourPhonon 1.3, with our own scripts for the force constants", "known_error": "In our test of r²SCAN near 300 K on 44 crystals that are bonded in three dimensions, it lay typically 13% above single crystals' measured values and 50% above polycrystals', and one in ten was off by a factor of 2."}, "notes": ["The conductivity is a mean over directions, for the perfect lattice as it is at 0 K, whether or not that survives to this temperature.", "The force constants were fitted to the forces in 156 randomly displaced supercells, with Born charges found by perturbation theory with r²SCAN.", "The strongest bonds set the cubic forces' share, which says little of a loosely held atom.", "The carriers' medians are weighted by the heat that each mode carries, and that of the free path needn't be the product of the other two. These medians follow whichever modes still carry the heat, so more scattering can raise them.", "Branches are counted from the lowest at each wavevector.", "The phonons' mesh has 2,366 wavevectors, and a listed mode's share of the heat is that of all its equivalent wavevectors together. The modes nearest Γ also stand for the longer waves that the mesh misses, so their shares, and those of the lowest frequencies, depend on the mesh.", "Tunnelling between branches is in the conductivity, and is left out of the shares of the heat and of the medians. Tunnelling isn't calculated again for any figure in grains, with one isotope or without four-phonon scattering.", "The grains' walls are taken to scatter every phonon.", "Wavevectors q are in the reciprocal axes of the conventional cell.", "The remaining notes are on the crystal's structure and ground state.", "The measured crystal that matches it was made under high pressure, and may be only metastable at normal pressure.", "A real form can lie above another if it is made at high pressure or temperature. DFT can also misrank two forms, as r²SCAN puts rutile above anatase, and hcp Co above bcc.", "The gap in r²SCAN is typically 20 to 30% too narrow, by our tests."], "caution": "The crystal's structure or ground state is in some doubt; see the notes after the results.", "values": {"conductivity_W_per_m_K": 15, "conductivity_by_axis_W_per_m_K": {"a": 14, "b": 14, "c": 17}, "isotopically_pure_conductivity_W_per_m_K": 15, "conductivity_in_100_nm_grains_W_per_m_K": 8.8, "lattice_thermal_diffusivity_mm2_per_s": 9.6, "isochoric_heat_capacity_MJ_per_m3_K": 1.51, "heat_carriers": {"median_free_path_nm": 47, "median_speed_km_per_s": 2.9, "median_lifetime_ps": 15, "percent_of_heat_capacity_that_carries_half_the_heat": 3.6}, "frequency_below_which_heat_is_carried_cm-1": {"50%": 78, "90%": 186}, "percent_of_heat_by_frequency_cm-1": {"0 to 25": 8, "25 to 50": 22, "50 to 75": 19, "75 to 100": 18, "100 to 125": 8, "125 to 150": 7, "150 to 175": 6, "175 to 200": 4, "200 to 225": 3, "225 to 250": 2, "over 250": 3}, "percent_of_heat_by_branch": {"1": 27, "2": 24, "3": 25, "4": 4, "5": 4, "6": 4, "7 to 18": 12}, "modes_that_carry_the_most_heat": [{"branch": 3, "at": "q = (0, 0, 1/7)", "equivalent_wavevectors": 2, "frequency_cm-1": 27, "speed_km_per_s": 5.0, "lifetime_ps": 290, "percent_of_heat": 2.7}, {"branch": 3, "at": "q = (1/13, 0, 0)", "equivalent_wavevectors": 4, "frequency_cm-1": 24, "speed_km_per_s": 5.1, "lifetime_ps": 130, "percent_of_heat": 2.1}, {"branch": 3, "at": "q = (1/13, 0, 1/7)", "equivalent_wavevectors": 8, "frequency_cm-1": 42, "speed_km_per_s": 5.7, "lifetime_ps": 45, "percent_of_heat": 1.7}, {"branch": 1, "at": "q = (1/13, 0, 1/7)", "equivalent_wavevectors": 8, "frequency_cm-1": 18, "speed_km_per_s": 2.5, "lifetime_ps": 200, "percent_of_heat": 1.4}, {"branch": 2, "at": "q = (1/13, 0, 0)", "equivalent_wavevectors": 4, "frequency_cm-1": 19, "speed_km_per_s": 3.9, "lifetime_ps": 120, "percent_of_heat": 1.1}, {"branch": 1, "at": "q = (2/13, 1/13, 1/7)", "equivalent_wavevectors": 16, "frequency_cm-1": 30, "speed_km_per_s": 3.4, "lifetime_ps": 57, "percent_of_heat": 1.1}, {"branch": 1, "at": "q = (1/13, 0, 0)", "equivalent_wavevectors": 4, "frequency_cm-1": 11, "speed_km_per_s": 2.5, "lifetime_ps": 280, "percent_of_heat": 1.0}, {"branch": 2, "at": "q = (1/13, 0, 1/7)", "equivalent_wavevectors": 8, "frequency_cm-1": 25, "speed_km_per_s": 3.5, "lifetime_ps": 69, "percent_of_heat": 1.0}], "heat_capacity_weighted_anharmonic_linewidth_percent_of_frequency": 0.54, "cubic_forces_at_classical_thermal_displacements_percent_of_harmonic": 15, "four_phonon_percent_of_heat_carrying_phonons_scattering": 10, "tunnelling_percent_of_conductivity": 1}, "structure": {"cell": {"a": 5.553, "c": 8.7}, "sites": [["Si", "4a", 0, 0, 0], ["S", "8d", 0.2177, 0.25, 0.125]], "relaxed_in": "r²SCAN", "starting_structure": "a measured one from the Crystallography Open Database"}, "ground_state": {"method": "r²SCAN", "program": "dft", "energy_above_hull_meV_per_atom": 22, "magnetic_order": "none"}, "notes_on_the_results": {"notes": ["The conductivity would be 11% higher without four-phonon scattering, and 2% higher in the relaxation-time approximation.", "Our own correction for the longest sound waves, which phono3py's mesh samples poorly, gives 7% of the conductivity.", "A separate calculation of its harmonic spectrum, by frozen waves, found no imaginary mode at its own wavevectors.", "The remaining notes are on the crystal's structure and ground state.", "The crystal lies 22 meV per atom above another structure of this formula, one built by analogy with a form of GeS₂, in space group P2_1/c, whose strongest bonds, judged by their lengths, form layers."]}, "run_times": {"this_property": ["Drawing of randomly displaced supercells: 1 s on 4 vCPUs (Intel Xeon).", "r²SCAN single point, 158 runs: from 6 s (18 atoms, 12 k-points) to 16 s (30 atoms, 12 k-points) on 4 vCPUs (AMD EPYC), summing to 27 min.", "r²SCAN single point, 2 runs (30 atoms, 24 k-points): 8 to 9 s each on 16 vCPUs (AMD EPYC).", "r²SCAN DFPT permittivity and Born charges with their ground state (6 atoms, 75 k-points, 75-point k-mesh for the density and further k-points of its own for the field's response): 9 s on 4 vCPUs (AMD EPYC).", "phono3py and FourPhonon, phonon Boltzmann transport with three-phonon scattering and randomly sampled four-phonon processes, after a fit of force constants to given forces (6 atoms, 2,366 three-phonon q-points): 2.8 min on 16 vCPUs (AMD EPYC).", "Together these used 2.6 vCPU-hours."]}}